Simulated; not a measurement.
{"formula": "SrZr6O2F22", "space_group": "P6_3mc", "property": "point defect", "of": {"defect": "F on O's site", "site": ["O", "2b", "1/3", "2/3", 0.3535]}, "method": {"name": "HSE06 supercell at one k-point, with the atoms held where r²SCAN left them after a search in PBEsol, and corrected for its size", "program": "VASP 6.6.1, with our DFT code for the band gap and the permittivities, and pydefect 0.10.1 for the correction"}, "notes": ["Charges from +1 to −1 were calculated, in a supercell of 186 atoms whose images lie 13.0 Å apart. There, at one mean-value k-point, away from Γ, VASP relaxed eleven defect structures with PBEsol, and then, with r²SCAN, the best at each charge that the defect held. A relaxation stops, often at its first step in the second functional, once it is predicted to gain under 4 meV more in the first or 8 meV in the second, and that gain is counted. One that runs out of steps may have up to 50 meV left. The size correction (after Kumagai and Oba) uses a static permittivity of 11 to 32 by axis. Of two sites it is on the one that is lowest at a charge of +1, by 0.95 eV in PBEsol. Its other charges were started only there, and on another site its levels may differ.", "Only the nearest neighbours are listed, so longer bonds may be left out.", "The remaining notes are on the crystal's structure and ground state.", "The gap of a halide in r²SCAN is typically 25 to 35% too narrow, by our tests."], "caution": "Some of these results are doubtful; see the notes after them.", "values": {"host_band_gap_eV": 6.78, "stable_charges": null, "transition_levels": [{"charges": "+1/0", "above_valence_band_eV": null, "below_conduction_band_eV": null}]}, "structure": {"cell": {"a": 7.51, "c": 15.03}, "sites": [["Sr", "2b", "1/3", "2/3", 0.0069], ["Zr", "6c", 0.1731, 0.8269, 0.3751], ["Zr", "6c", 0.1791, 0.8209, 0.652], ["O", "2b", "1/3", "2/3", 0.3535], ["O", "2b", "1/3", "2/3", 0.6772], ["F", "2a", 0, 0, 0.3074], ["F", "6c", 0.1135, 0.8865, 0.118], ["F", "6c", 0.1244, 0.8756, 0.9275], ["F", "6c", 0.1971, 0.8029, 0.5148], ["F", "6c", 0.4918, 0.5082, 0.1143], ["F", "6c", 0.493, 0.507, 0.9114], ["F", "12d", 0.0019, 0.331, 0.7635]], "relaxed_in": "r²SCAN", "starting_structure": "a guess, made by putting other elements into another crystal's structure, and relaxing or resizing it with learned potentials"}, "ground_state": {"method": "r²SCAN", "program": "our DFT code", "energy_above_hull_meV_per_atom": 0, "magnetic_order": "none"}, "notes_on_the_results": {"notes": ["The perfect crystal gains by a distortion that a defect or a carrier set off in another calculation, so it is probably unstable at 0 K, and these numbers are for the undistorted form.", "VASP then ran HSE06 on two of the defect's structures and on the perfect cell, with the atoms held. Those are the states that were stable in r²SCAN or might become so, and the hybrid hasn't tested any other charge. The valence-band top is the perfect cell's highest level, moved by r²SCAN's step from its k-point to the true top, and the gap of 6.8 eV is HSE06's by our DFT code.", "The study in r²SCAN has these doubts. An electron traps itself beside it by 1.14 eV, and in the perfect crystal by 1.08 eV, so the defect hardly binds it, and the energy and levels at a charge of 0 aren't counted. The hybrid ran only on its structures, so a level beside a charge of 0 isn't settled here either.", "As the Fermi level rises through the gap, the defect's charge seems to go from +1 to 0. (+1/0) isn't settled: at a charge of 0, the study in r²SCAN, with self-interaction taken out, traps its electron, and the hybrid binds it less than that study does, and by under 0.6 eV if at all, on a structure from that study. It isn't known whether the defect can turn negative.", "Counting from the valence-band top, the study from r²SCAN's energies, in the same gap, has (+1/0) at 5.64 eV. That study's energy at a charge of 0 isn't plain r²SCAN's, whose self-interaction tends to spread a carrier. The trapped electron's energy is taken from its orbital, as calculated in the same structure without that carrier. Not all of that study's levels are settled.", "At a charge of +1, it has 3 Zr at 2.28 Å and 9 F at 2.37 to 2.75 Å, where O had 3 Zr at 2.11 Å and 9 F at 2.42 to 2.87 Å, and lies 0.3 Å off the site.", "With self-interaction taken out, the study in r²SCAN traps an electron 1.14 eV from the conduction-band bottom, at a charge of 0. Methods can differ by half an eV or more on such a carrier, even on one structure.", "At a charge of −1 the extra electrons spread widely from each of the search's usual starting structures that settled in PBEsol, whose conduction band lies too low. A DX centre isn't ruled out.", "These further numbers aren't settled. A state at a charge of 0 isn't counted, since a carrier is bound less than in r²SCAN with its self-interaction taken out. If it is counted, then by HSE06's own states, at +1 and 0, (+1/0) lies 0.24 eV below the conduction-band bottom.", "No starting structure put a second electron into the first one's distortion, so a state with two may lie lower than any here, which would deepen its level or add one.", "HSE06 often makes so wide a gap too narrow, by a few tenths of an eV or, in the widest, by over 2 eV, so levels may lie further from one edge or both than is given, and one just inside the true gap may be missed."], "on_the_method": {"known_error": "This sort of defect wasn't checked systematically, but donors' levels deeper than 0.1 eV were 0.3 eV from measured ones on average, and anion vacancies' 0.5 eV."}}, "run_times": {"this_property": ["Our DFT code, r²SCAN single point (62 atoms, 18 k-points): 38 s on 4 vCPUs (AMD EPYC).", "Our DFT code, HSE06 single point with band energies (62 atoms, 18 k-points, bands at 1 k-point): 3.6 min on 32 vCPUs (AMD EPYC).", "Our DFT code, r²SCAN single point with band energies (62 atoms, 32 k-points, bands at 4 k-points): 21 s on 16 vCPUs (AMD EPYC).", "Our DFT code, r²SCAN DFPT Γ-point phonons, permittivity and Born charges with their ground state (62 atoms, 18 k-points, further k-points of its own for the field's response): 4.3 min on 16 vCPUs (AMD EPYC).", "pydefect, finite-size charge corrections, 14 runs: 2 to 4 s each on 4 vCPUs (AMD EPYC), summing to 42 s.", "Its runs, timed or not, include those on the perfect crystal, and the semilocal search for the defect's structures."]}}